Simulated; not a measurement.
{"formula": "K3Bi2PaO9", "space_group": "P-3m1", "property": "orbital make-up of the electronic states", "method": {"name": "r²SCAN, with Löwdin's projections of the states", "program": "our DFT code", "known_error": "In our tests on 61 crystals, our DFT code and VASP agreed within 0.05 eV on a centre and 1 point on a share nine times in ten, but another choice of orbitals often changes a share by 10 to 60% of itself, and typically moves a centre by 0.1 eV, or by 0.3 for an early metal's d and 0.7 for a metal's p."}, "notes": ["Our DFT code projects the states on free atoms' orbitals, made orthogonal by Löwdin's method, and our own script averages over energy, so counts and shares are approximate.", "A shell's centre is the mean energy of the middle 80% of its filled states, over all its element's atoms, and its marks are the means around their 10% and 90% points. Its count includes its share of the bonds, so a formally empty shell has one too.", "What a shell has below the lowest energy that is counted, as in the 2s bands of N, O and F, is left out, so its count can be short.", "Energies are from the valence-band top, and states are counted down to −12 eV, or −17 for K 3p and Bi 6s. A shell may have gaps between its marks, so its centre is a mean and needn't be a level. Weight in a distant band can pull a mark far out, and the centre too.", "In reality the 5f states of Pa are much changed by spin–orbit coupling and by correlation, which are left out, so their figures are only a rough guide.", "The shares of the highest filled and the lowest empty state are means over any states that are degenerate with them. Those within 0.3 eV can differ, since a flatter band nearby can outweigh that state.", "The rest of the states lies in shells that aren't named, such as most elements' outer s, or in no orbital, as between the atoms. Most metals' empty p shells aren't projected on, so their neighbours' counts and shares take in part of that weight.", "The d shell of Pa is wide enough to take in part of the neighbours' states, so its weight in the filled states can be too high.", "These states are calculated without spin–orbit coupling, which would split Bi 6p.", "The remaining notes are on the crystal's structure and ground state.", "Few compounds of Pa have been made, so a missing competing phase is likelier than usual.", "Where empty 5f levels set the gap, that in r²SCAN can be far narrower than a hybrid functional's, and we haven't tested it against measurement."], "structure": {"cell": {"a": 5.976, "c": 7.347}, "sites": [["K", "1a", 0, 0, 0], ["K", "2d", "1/3", "2/3", 0.3242], ["Bi", "2d", "1/3", "2/3", 0.837], ["Pa", "1b", 0, 0, 0.5], ["O", "3e", 0.5, 0, 0], ["O", "6i", 0.1685, 0.8315, 0.6707]], "relaxed_in": "r²SCAN", "starting_structure": "a calculated one from the Alexandria database"}, "values": {"filled_shells": {"K 3p": {"electrons_per_atom": 6.0, "centre_eV": -11.36, "lower_mark_eV": -11.4, "upper_mark_eV": -11.2}, "Bi 6s": {"electrons_per_atom": 1.0, "centre_eV": -8.57, "lower_mark_eV": -11.7, "upper_mark_eV": -6.0}, "Bi 6p": {"electrons_per_atom": 1.1, "centre_eV": -3.86, "lower_mark_eV": -5.6, "upper_mark_eV": -1.8}, "Pa 6d": {"electrons_per_atom": 1.7, "centre_eV": -2.74, "lower_mark_eV": -5.6, "upper_mark_eV": -1.7}, "Pa 5f": {"electrons_per_atom": 1.6, "centre_eV": -1.7, "lower_mark_eV": -3.3, "upper_mark_eV": -0.9}, "O 2p": {"electrons_per_atom": 4.9, "centre_eV": -1.64, "lower_mark_eV": -4.2, "upper_mark_eV": -0.4}}, "shares_within_0.3_eV_of_the_valence_band_top_percent": {"O 2p": 96, "Pa 5f": 1, "the rest": 3}, "shares_within_0.3_eV_of_the_conduction_band_bottom_percent": {"O 2p": 45, "Bi 6s": 28, "Bi 6p": 7, "Pa 5f": 4, "the rest": 15}, "shares_of_the_highest_filled_state_percent": {"O 2p": 99, "the rest": 1}, "shares_of_the_lowest_empty_state_percent": {"O 2p": 42, "Bi 6s": 31, "Bi 6p": 8, "Pa 6d": 1, "the rest": 18}}, "ground_state": {"method": "r²SCAN", "program": "our DFT code", "energy_above_hull_meV_per_atom": 24, "magnetic_order": "none"}, "notes_on_the_results": {"notes": ["The highest energy at which K 3p holds most of the states is −11.18 eV, and the next band begins 0.95 eV above that."]}, "run_times": {"this_property": ["Our DFT code, r²SCAN single point with density of states (15 atoms, 144 k-points, 968-point k-mesh for the density of states): 9 s on 16 vCPUs (AMD EPYC)."]}}